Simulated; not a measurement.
{"formula": "Ba4OI6", "space_group": "P6_3mc", "property": "lattice thermal conductivity", "of": {"temperature_K": 600}, "method": {"name": "the phonons' Boltzmann equation with three-phonon, four-phonon and isotope scattering, and wave-like tunnelling between branches, on forces from r²SCAN+rVV10", "program": "The DFT code, phono3py 4.13 and FourPhonon 1.3, with our own scripts for the force constants", "known_error": "In our tests near 300 K, some in PBEsol, crystals that were too anharmonic for this method or had imaginary modes came out at 0.3 to 4 times the measured value."}, "notes": ["An element's sites are numbered in the order in which the structure lists them.", "Wavevectors q are in the reciprocal axes of the conventional cell.", "The values leave out spin–orbit coupling.", "The remaining notes are on the crystal's structure and ground state.", "The gap of a halide in r²SCAN+rVV10 is typically 25 to 35% too narrow, by our tests.", "With spin–orbit coupling a gap in r²SCAN+rVV10 is usually too narrow, so it needn't be nearer the real one than the gap without."], "caution": "Some of these results are doubtful; see the notes after them.", "values": {"conductivity_W_per_m_K": null}, "structure": {"cell": {"a": 10.879, "c": 8.428}, "sites": [["Ba", "2b", "1/3", "2/3", 0], ["Ba", "6c", 0.2041, 0.7959, 0.393], ["O", "2b", "1/3", "2/3", 0.2989], ["I", "6c", 0.1363, 0.8637, 0.0083], ["I", "6c", 0.4679, 0.5321, 0.6966]], "relaxed_in": "r²SCAN+rVV10", "starting_structure": "a measured one from the Crystallography Open Database"}, "ground_state": {"method": "r²SCAN+rVV10", "program": "dft", "energy_above_hull_meV_per_atom": 0, "magnetic_order": "none"}, "notes_on_the_results": {"notes": ["The conductivity isn't settled, since in displacements as large as thermal motion's at 600 K the cubic forces are 30.2% of the harmonic ones, and we trust force constants of the lattice at rest only up to 30%. Its phonons' widths are on average 6.8% of their frequencies. The fitted force constants give no imaginary phonon.", "The solution itself came to 0.35 W/(m K), as a mean over directions. That and the figures below may be far off, and count as no values. In our tests, crystals that were too anharmonic mostly came out at 0.4 to 0.9 times their measured conductivities, but CuI at 4 times. The force constants were fitted to the forces in 64 randomly displaced supercells, with Born charges found by perturbation theory with r²SCAN.", "By direction, the solution came to 0.36 W/(m K) in the plane of a and b, and 0.34 along c.", "The heat capacity is 1.05 MJ/(m³ K). In displacements as large as classical thermal motion's, the cubic forces are 30% of the harmonic ones. The strongest bonds set that figure, which says little of a loosely held atom. Over all the modes, most of which carry little heat, the phonons' widths are on average 6.8% of their frequencies, and would be 4.5% without four-phonon scattering. Four-phonon collisions make 16% of the scattering of those that carry the heat.", "Half of the heat is carried by phonons below 20 cm⁻¹, and nine tenths below 74, in a spectrum that reaches 318 and whose widest gap runs from 141 to 286. Half is carried by free paths of over 9.6 nm, in modes that hold 0.64% of the heat capacity. Half is carried by phonons that are faster than 1.4 km/s, and half by those that live longer than 6.3 ps. These medians follow whichever modes still carry the heat, so more scattering can raise them.", "By frequency, in steps of 10 cm⁻¹ from zero, the shares of the heat are 11, 36, 26, 8, 2, 2, 3, 3, 3 and 2%, with 4% above 100. By branch, counted from the lowest at each wavevector, the first 6 carry 25, 22, 28, 3, 2 and 1%, and the other 60 together 19%.", "These are the 8 modes with the largest shares of the heat on this mesh of 343 wavevectors, each with its number of equivalent wavevectors, its frequency, speed and lifetime, and their joint share: branch 3 at q = (1/7, 0, 0), ×6, 15 cm⁻¹, 2.8 km/s, 14 ps, 7.8%; branch 3 at q = (1/7, 0, 1/7), ×12, 20 cm⁻¹, 2.5 km/s, 8.4 ps, 6.8%; branch 1 at q = (1/7, 0, 0), ×6, 7 cm⁻¹, 1.4 km/s, 34 ps, 4.7%; branch 1 at q = (1/7, 0, 1/7), ×12, 11 cm⁻¹, 1.4 km/s, 16 ps, 4.4%; branch 3 at q = (0, 0, 1/7), ×2, 15 cm⁻¹, 2.6 km/s, 18 ps, 3.7%; branch 2 at q = (1/7, 0, 1/7), ×12, 11 cm⁻¹, 1.4 km/s, 13 ps, 3.4%; branch 2 at q = (1/7, 0, 0), ×6, 8 cm⁻¹, 1.5 km/s, 21 ps, 3.4%; branch 3 at q = (1/7, 1/7, 0), ×6, 24 cm⁻¹, 2.5 km/s, 5.6 ps, 1.9%. The modes nearest Γ also stand for the longer waves that the mesh misses, so their shares, and those of the lowest frequencies, depend on the mesh. The four-phonon rates are sampled at random, so the lifetime and share of a mode that is scattered mostly that way can be far off.", "It would be 18% higher without four-phonon scattering, the same with one isotope of each element, and the same by relaxation times. Tunnelling between modes gives 43% of it, or 0.15 W/(m K), which is left out of the shares of the heat above. Our own correction for the longest sound waves, which phono3py's mesh samples poorly, gives 9% of the conductivity. In grains of 100 nm, whose walls scatter every phonon, it is 0.32 W/(m K), or 91% as much. That includes 0.15 W/(m K) of tunnelling, which was calculated again with the walls' scattering added to the modes' widths. Of the heat in those grains, tunnelling aside, half is carried below 21 cm⁻¹ and nine tenths below 79, and the lowest three branches carry 71%. With tunnelling, the conductivity within such a grain is 0.33 W/(m K) along a, 0.33 along b and 0.31 along c. Tunnelling isn't calculated again for the mean values without four-phonon scattering and with one isotope of each element, but is held at 0.15 W/(m K).", "By the fitted force constants, the lowest optical mode at Γ is 36 cm⁻¹, moving the atoms mostly perpendicular to c, with 57% of its kinetic energy on I (33% on I1 and 24% on I2) and 42% on Ba (37% on Ba1); and the lowest mode of the waves that double the cell, at M, is 21 cm⁻¹, moving the atoms mostly along c, with 59% of its kinetic energy on I (30% on I1 and 28% on I2) and 40% on Ba (29% on Ba2 and 11% on Ba1). Under 40 cm⁻¹ the fit can be off by tens of cm⁻¹, and can hide a weak instability. A mode can be low because its atoms are heavy, so these shares needn't show which atom is held most loosely.", "At 600 K its phonons are strongly damped. Heat then also shifts their frequencies, which is left out, and can change the value by a third or more.", "A separate calculation of its harmonic spectrum, by frozen waves, found no imaginary mode at its own wavevectors.", "The remaining notes are on the crystal's structure and ground state.", "The ground state's band edges weren't searched for again with spin–orbit coupling, so its gap with that may be too wide."]}, "run_times": {"this_property": ["Drawing of randomly displaced supercells: 2 s on 4 vCPUs (AMD EPYC).", "r²SCAN+rVV10 single point, 68 runs: from 10 s (88 atoms, 1 k-point) to 70 s (110 atoms, 4 k-points) on 16 vCPUs, summing to 31 min.", "r²SCAN DFPT permittivity and Born charges with their ground state (22 atoms, 3×3×3 k-mesh, further k-points of its own for the field's response): 55 s on 16 vCPUs (AMD EPYC).", "phono3py and FourPhonon, phonon Boltzmann transport with three-phonon scattering and randomly sampled four-phonon processes, after a fit of force constants to given forces (22 atoms, 343 three-phonon q-points): 2.4 min on 16 vCPUs (AMD EPYC).", "Together these used 9.0 vCPU-hours."]}}